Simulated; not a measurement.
{"formula": "Sc6Mg5In", "space_group": "Cmmm", "property": "Bader charges", "method": {"name": "r²SCAN, with Bader's analysis of the density", "program": "our DFT code", "known_error": "In our tests on over 100 crystals, our DFT code's and VASP's mean charges of an element differed by 0.01 e in the median, and by about 0.3 e at most, in perchlorates, where our DFT code's match a calculation with all the electrons."}, "notes": ["Sites are numbered by element in the order of the structure's list, and are given only where an element's atoms differ by 0.05 e or more.", "A Bader charge is not an oxidation state: in a salt it's usually smaller, and in an alloy it also counts how the atoms share the space.", "Our own script averages the atoms' charges, and gives any maximum of the density on a bond between two like atoms of a non-metal or metalloid to those atoms.", "Electrons between the atoms, as in an electride, count as an atom's unless the density has a maximum there."], "caution": "The crystal's structure or ground state is in some doubt; see the notes after the results.", "values": {"mean_charges_e": {"Sc": 1.01, "Mg": -0.67, "In": -2.72}, "charges_of_unlike_sites_e": {"Sc1": 1.05, "Sc2": 0.99, "Mg1": -0.75, "Mg2": -0.7, "Mg3": -0.59}, "mean_basin_volumes_Å3": {"Sc": 17.2, "Mg": 25.6, "In": 44.5}}, "structure": {"cell": {"a": 5.082, "b": 15.257, "c": 7.111}, "sites": [["Sc", "4k", 0, 0, 0.2497], ["Sc", "8n", 0, 0.3337, 0.2498], ["Mg", "2b", 0.5, 0, 0], ["Mg", "4i", 0, 0.1665, 0], ["Mg", "4j", 0, 0.1698, 0.5], ["In", "2c", 0.5, 0, 0.5]], "relaxed_in": "r²SCAN", "starting_structure": "a calculated one from the Alexandria database"}, "ground_state": {"method": "r²SCAN", "program": "our DFT code", "energy_above_hull_meV_per_atom": 3, "magnetic_order": "antiferromagnetic", "kind_of_order_is_decided_in_this_method": false}, "notes_on_the_results": {"notes": ["The remaining notes are on the crystal's structure and ground state.", "The magnetic order is undecided, since the lowest states are too close to rank with confidence. DFT often gives a metal weak moments that the real one lacks, so this one's may not be real.", "In its magnetic order, a distortion strains the crystal by up to 1.0% and shifts atoms by up to 0.01 Å, which is averaged out in the structure that is given."]}, "run_times": {"this_property": ["Our DFT code, r²SCAN single point with Bader charges (24 atoms, 210 k-points, spin-polarised): 5.4 min on 16 vCPUs (AMD EPYC)."]}}